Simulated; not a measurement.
{"formula": "Y5Pt3", "space_group": "P6_3/mcm", "property": "surface energy and work function", "of": {"face": "(0 0 0 1)", "terminations": ["2 Y, with Y3Pt3 at 1.55 Å beneath it as cut", "Y3Pt3, with 2 Y at 1.55 Å beneath it as cut"]}, "method": {"name": "r²SCAN on a slab", "program": "dft", "known_error": "In our r²SCAN tests, work functions were 0.2 eV too low on average and up to 0.7 (37 faces of 16 crystals), and five elements' mean surface energies within 21% of measurement; compounds' are untested."}, "notes": ["The surface stress is rough: in our test on one face of a metal, it went from 0.8 to 1.9 N/m with the mesh and the thickness.", "The cut breaks 22.7 Y–Y (3.10 to 3.74 Å) and 19.4 Y–Pt (3.02 to 3.33 Å) bonds per nm², for the two new faces together.", "The slab's two sides differ, so its energy and stress are their means, and any pair of numbers is in the order of the terminations.", "The slab is bare and stoichiometric. A learned potential (PET-OMat) chose its cut and starting positions, from which r²SCAN relaxed it, with its middle held. A reconstruction may have been missed, and no other thickness was tried.", "The values leave out spin–orbit coupling.", "The remaining notes are on the crystal's structure and ground state.", "A real form can lie above another if it is made at high pressure or temperature. DFT can also misrank two forms, as r²SCAN puts rutile above anatase, and hcp Co above bcc."], "values": {"mean_surface_energy_J_per_m2": 0.96, "work_function_eV": [2.57, 3.34], "mean_tensile_surface_stress_averaged_over_directions_N_per_m": 1.2, "outer_atoms_move_out_from_slab_middle_A": [{"Y": 0.08}, {"Y": -0.02, "Pt": -0.42}]}, "structure": {"cell": {"a": 8.445, "c": 6.193}, "sites": [["Y", "4d", "1/3", "2/3", 0], ["Y", "6g", 0.248, 0, 0.25], ["Pt", "6g", 0.6055, 0, 0.25]], "relaxed_in": "r²SCAN", "starting_structure": "a calculated one from the Materials Project", "slab": {"atoms": 32, "thickness_A": 12.4, "surface_cell": {"a": 8.45, "b": 8.45, "gamma": 120.0}}}, "ground_state": {"method": "r²SCAN", "program": "dft", "energy_above_hull_meV_per_atom": 41, "magnetic_order": "none"}, "notes_on_the_results": {"notes": ["Another cut of this face gives 0.97 J/m².", "The remaining notes are on the crystal's structure and ground state.", "The crystal lies 41 meV per atom above another structure of this formula, one from Alexandria in space group P4/ncc."]}, "run_times": {"this_property": ["The learned potential PET-OMat, first guess at the structure, which DFT may not use (16 atoms): 10 s on 4 vCPUs (AMD EPYC).", "The learned potential PET-OMat, screening and relaxations of candidate slabs, 3 runs (at most 112 atoms): from 98 s (1 face) to 4.3 min (12 faces) on 16 vCPUs (AMD EPYC), summing to 8.2 min.", "r²SCAN relaxation in a fixed cell, 5 runs (cell with vacuum): from 33 s (32 atoms, 25 k-points, 5 steps) to 4.1 min (48 atoms, 20 k-points, 8 steps) on 16 vCPUs (AMD EPYC), summing to 10 min.", "r²SCAN single point, 9 runs: from 12 s (16 atoms, 539 k-points) to 2.6 min (48 atoms, 42 k-points, cell with vacuum) on 16 vCPUs (AMD EPYC), summing to 10 min.", "Together these used 7.6 vCPU-hours.", "These runs were for 5 cuts of its faces together."]}}